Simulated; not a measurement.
{"film": "MoSi2", "face": "tetragonal MoSi₂(110)", "precursor": "Mo(PF3)6", "co_reactants": ["SiH4", "H2"], "about": "A calculated cycle of thermal atomic layer deposition (ALD), in growth on one face of the film itself, so it says nothing of nucleation on another material. Its values are calculated, and use a measurement only where they say so. The precursor and the process may never have been tried, and volatility wasn't calculated. * marks an adsorbed species, (g) a gas and (s) a solid. Formulas show which atoms are joined, and no multiple bonds.", "caveat": "In rev-vdW-DF2's tests of this slab with Cl, CO and an adatom, a finer k-mesh than the energies' moved an energy of adsorption by up to 0.005 eV (0.2%), a wider cell (where the site was the same) by 0.007 eV (0.3%), and more held layers by 0.04 eV (2.1%), where the percentages are of those energies' mean size. The film is taken to be this form of the crystal, though it may grow in another, or be amorphous.", "series": ["Thermal ALD on tetragonal MoSi₂(110) with SiH4 and then H2, in which the metal's precursor changes", "Thermal ALD on tetragonal MoSi₂(110) from Mo(PF3)6, in which the co-reactant changes", "Thermal ALD from Mo(PF3)6 and SiH4 and then H2, in which the film or its face changes"], "conditions": "Mo(PF3)6 at 10 Pa for 2 s, then SiH4 at 100 Pa for 10 s, then H2 at 100 Pa for 10 s, each followed by 5 s in vacuum.", "method": {"slab": "The slab was cut from the crystal at rev-vdW-DF2's lattice (a = 3.215, c = 7.867 Å), and is 6.8 Å thick, with its lowest 50% of atoms held and Mo and Si outermost. In rev-vdW-DF2 its surface energy is 8% above that of the lowest face that was tried, (112), at chemical potentials midway between those of the film's equilibria with its two neighbouring solids.", "dft": "Plane-wave PAW DFT in our DFT code. Each adsorbed fragment and each step was calculated alone on a slab about 11 to 14 Å wide. Learned potentials proposed poses and paths, and rev-vdW-DF2 gave the structures and the adsorbates' harmonic vibrations. r²SCAN+rVV10, optB88-vdW and RPBE are single points on those. optB88-vdW is close kin to rev-vdW-DF2, so their agreement shows little. RPBE has no dispersion, and can leave a molecule unbound on those structures, which acts as a false barrier to its landing, so its kinetics means little for bulky precursors.", "network": "The steps were listed by rule: the loss of each ligand, the scissions of small fragments, chosen transfers of H and of ligands, and the ways to volatile products. A step outside that list may be faster. A metal complex or silane that any of our cycles doses is taken only in the pose in which it lands, even where a step makes it on the face. Some have a form that is lower by 0.2 to about 2 eV, so such a step can be far too slow.", "rates": "Harmonic transition-state theory, on the adsorbates' own modes less a saddle's lowest, with those under 50 cm⁻¹ raised to that, and ideal gases with their full entropy. There's no tunnelling, and equivalent paths count once. Diffusion and a molecule's landing in its adsorbed state are assumed to have no barrier. An atom joins or leaves a solid, with no barrier, as a bare adatom. On a flat face a lone one usually lies well above the solid, so the last ligand may leave more easily at a real step or island. A metal atom can also do so with one of the face's O, as at a kink, and in a further run with one halogen. Either can give etching, which may or may not be real. Where DFT's layers of a compound film's own elements, or of Al or Zn, gather into islands, atoms also pass straight between those and the solids, which can speed etching as well as growth, though a step's values are a lone adatom's. Other atoms first have to leave theirs.", "simulation": "Our own mean-field rate equations, with 15 sites a nm² and nothing fitted to measurements, ran from the clean face for up to 100 cycles. Residues can go on building up for thousands, so even a growth that isn't marked as still changing may later fall, or stop. By-products never return, one with a metal, Si or B but no C or H leaves no faster than its vapour pressure in that functional allows (where it isn't also a reactant, and the calculated solids and 100 Pa of O2 can make it up; RPBE's is often many powers of ten above the others', and can give false etching), and the face keeps its structure. In a cycle, residues stay on top and block the face, and a solid that their chemical potentials favour is only noted. The precursor was also run by itself, on the steps that all its cycles on this face share, and once more with its metal's carbides, nitrides, oxides and phosphides free to grow and one atomic layer of the film within reach. Any carbon of its own can also become graphite, with no barrier, in a third such run, and in no other. In those three its own O, and its N except on a nitride, are crowded as its other fragments are. No other solid has a surface of its own, so the model can miss the growth of an oxide that ends a real window. The cycles ended sooner only where they repeated exactly, or were very slow to integrate. Any others are marked as still changing if their deposit varied by over 5% plus 0.005 atoms a nm² in the last 30, unless they swing. A swing's mean can depend on the time steps. The metal and each calculated compound of the film's two elements can grow, with no barrier to nucleation or to mixing, though a bare metal atom reaches a compound only through its pure solid, and one atomic layer of the earlier film can react in each cycle, or in the whole of a reactant's run by itself. Many windows rest on that depth. Si or B that nothing takes up stays adsorbed, so its dose limits itself by assumption. Bare foreign adatoms that are under 1e-20 a site name no solid, unless the face also holds islands of them, or bare carbon chains.", "crowding": "A fragment's binding weakens as in DFT's layers of it, or of one with the same two or more atoms other than H, and steeply beyond the densest, which a small cell can make too sharp for a large ligand. Any other, and NH3, is raised by the layer's spreading pressure times its van der Waals footprint, and if it's volatile by at most its binding. Any attraction in DFT's layers is left out, unless single atoms gather into islands. A gas with a calculated vapour pressure counts as volatile above 1e-4 Pa, a sharp switch that can itself start or stop the growth. Only this cycle's own layers lend their curves, so another cycle on this face may crowd the same fragment differently. A molecule that may lie on top of the layer takes almost no room, so one that evaporates slowly can pile up past a layer. A metal complex's saddle is raised as its reactants are, and any other by the mean of its two sides. There are no hydrogen bonds between unlike species, so NH3 and H2O are hindered too much. In 5678 of our rev-vdW-DF2 calculations of a fragment or a saddle in a layer of another, made after this rule was chosen, the mean rise was 0.52 eV, and 0.80 eV by this rule, whose mean error was 0.50 eV (77% of the rises' mean size). 40% of those layers were of O, CO, Cl or F, and 75% on pure metals. A full layer can jam, since a step's products need their whole size in it, which can give a false lack of growth. Growth can be very sensitive to those sizes: making one residue 7% smaller cut one cycle's a hundredfold, and giving fragments that differ only in H their own sizes, in place of one, moved some onsets by over 200 K, in several functionals alike. The model also assumes that H crowds only H, that bare metal atoms crowd only each other, that a co-reactant's own O, N, halogen, Si, B, Al or Zn species crowd only each other (but for O beside a halide or oxide precursor), and that all the rest crowd each other. In DFT's layers those groups do crowd each other. The assumption stands in for a real layer's defects and for reactions on top of it, so the groups' amounts can add up to more than a real face holds. One further run has a single group."}, "checks_against_measurements": ["This model missed our pass mark against published processes (70% of each outcome right, and temperatures within 50 K, better than guessing their median and 75% in order). So did an earlier version, whose cases guided its changes. It ran at its own doses, on flat faces, and is fitted to no case, but wasn't built blind to any. Growth counted, self-limited or not, at any temperature that the paper tried, unless one foreign solid stayed favoured. The figures are rev-vdW-DF2's. Its new cases are too few for a pass. Of 6 processes that grew the metal, it grew it in 3, but all of those are just old cases with one more dose. In 6 that grew an oxide or a nitride, it grew no metal, but nothing else either. For 7 precursors, its temperatures of decomposition were a mean 219 K from the published ones (42% of the absolute temperature; +162 K with its sign), or 120 K (23%; +40 K) if their carbon can become graphite, against 85 K for guessing their median. Many of the published ones are only upper bounds, and one is disputed. On the old cases, which are no test of the changes, it grew the metal in 19 of the 24 that did (RPBE in 4, and rev-vdW-DF2 in 2 if every adsorbate crowds every other), and wrongly in 3 of the 11 that didn't. It was off by 78 K (16%; +58 K) in 18 lowest reported temperatures of growth, against 47 K for guessing, and by 267 K (50%; +255 K) in 8 of decomposition, or 126 K (24%; +37 K) with graphite, against 86 K. Temperatures outside 50 to 650 °C count as those ends, and without graphite 9 of the 15 precursors didn't decompose below 650 °C. Most of the processes that grew the metal burn the ligands of Ru, Rh or Ir, and none confirms the model's growth from a chloride, or of a silicide or an aluminide.", "The model also missed our pass mark on published processes for Co, Cu, Ni, Pt, W and four nitrides, with no silicide or aluminide among them. They were listed beforehand, but the model was then changed after runs on closely related cycles, and a few weren't calculated. In rev-vdW-DF2 it grew the metal in 13 of 15 that did (7 if every adsorbate crowds every other, and 4 in RPBE), though two of those were only a Cu precursor's own decomposition. The count stayed at 13 until more of nitrogen's steps were added, which made it 14, but that came after these results had been seen, so the gain is no test. It grew the metal in just 2 of 12 more that had been set aside as poorer tests. It grew a conducting nitride in 2 of 10 that did, and only from 450 °C. Of 28 that gave an oxide, another nitride or nothing, it wrongly grew the conductor in 11 (4 with that crowding), and nothing in 14. With O₂ or O₃ as the only co-reactant, all 12 processes of Co, Cu, Ni and W really gave oxides, but it gave the metal in 7. It was off by a mean 122 K (23% of the absolute temperature; +89 K with its sign) in 11 lowest reported temperatures of growth, most of all on the nitrides, against 79 K for guessing their median. In 11 temperatures of decomposition, many only bounds and none on Cu or Ni, it was off by 264 K (51%; +264 K), or 135 K (26%; +84 K) with graphite, against 66 K. Those figures count as 650 °C the 2 that didn't grow below that, and the 7 that didn't decompose (1 with graphite).", "Against the tabulated enthalpies of 26 whole reactions of 12 precursors (halides, carbonyls and RuO₄), for each molecule of precursor, the mean absolute error was 1.57 eV (47% of the mean size) in rev-vdW-DF2, 1.59 (47%) in r²SCAN+rVV10, 1.94 (57%) in optB88-vdW and 1.76 (52%) in RPBE. Every one was too far uphill in every method, so the methods' spread doesn't show this error. VASP repeated three of them in all but RPBE, and was a further 0.05 to 0.36 eV uphill (2% to 13% of the error). In rev-vdW-DF2, 93 differences between them of over 0.3 eV (5.1 on average) were 15% off, and 95% had the right sign. So rev-vdW-DF2 missed our pass mark (0.5 eV and 15%). For 3 that burn two precursors' ligands, the mean absolute error was 5.53 eV (8.9% of the mean size) in rev-vdW-DF2, 4.46 (7.1%) in r²SCAN+rVV10, 5.67 (9.1%) in optB88-vdW and 4.88 (7.8%) in RPBE. So rev-vdW-DF2 missed our pass mark (the same).", "Against 15 barriers of small molecules on Ru, Rh, Ir and NiAl, derived from measurements (three are those of functionals that match molecular beams, one of them RPBE), the mean absolute error was 0.41 eV (46% of the mean size) in rev-vdW-DF2, 0.50 (55%) in r²SCAN+rVV10, 0.35 (39%) in optB88-vdW and 0.16 (18%) in RPBE. On average rev-vdW-DF2 put the 7 from the gas 0.56 eV (77%) too low, the 5 splittings on the surface 0.29 eV (31%) too low and the 3 recombinations 0.28 eV (22%) too high. In rev-vdW-DF2, 29 differences between them of over 0.2 eV (0.87 on average) were 58% off, and 86% had the right sign. So rev-vdW-DF2 missed our pass mark (0.2 eV and 25%, with differences under 50% off and 85% right in sign). RPBE met it. Trends between faces are barely tested. No measured case had a halogen, a precursor or a large ligand, or was on Mo or a silicide.", "Against 9 binding energies of H, O and small molecules on Ru, Rh and Ir, derived from measurements, the mean absolute error was 0.33 eV (29% of the mean size) in rev-vdW-DF2, 0.49 (43%) in r²SCAN+rVV10, 0.33 (29%) in optB88-vdW and 0.29 (25%) in RPBE. In rev-vdW-DF2, all of them were too strong. RPBE's error is mostly that of NH₃ and two alkanes, which it binds too weakly or not at all. In rev-vdW-DF2, 7 differences between them of over 0.2 eV (0.61 on average) were 25% off, and 100% had the right sign. So rev-vdW-DF2 missed our pass mark (0.2 eV and 25%, with differences under 50% off and 85% right in sign). Trends between faces are barely tested. No measured case had a halogen, a precursor or a large ligand, or was on Mo or a compound."], "this_network": {"fragments": 34, "steps": {"with a saddle": 28, "with no saddle on their lowest proposed path": 4, "with an estimated top": 3, "dropped, since a fragment of theirs falls apart by itself": 1}, "layers": 9}, "how_steps_are_given": "Each functional's list is the reaction energy and the barrier (electronic, in eV), and log10 of the rate constant per second at 200, 300 and 400 °C. All are for the bare face, and count from reactants that lie apart, so crowding changes them. A rate is the constant times each reactant's coverage, and a landing's is for one site at its dose's pressure. The bonds and the prefactor are rev-vdW-DF2's, and the prefactor goes with the electronic barrier at 300 °C. The lists of fastest steps rank only scissions, chosen transfers and desorption, and not additions or most other reverse steps, which may be faster.", "cycle": {"simulation": "rev-vdW-DF2's at 400 °C", "outcome": "no growth of MoSi2", "route": "A closed route for one unit of film, which doesn't run at any useful rate. It's pieced together from the commonest steps in any of that simulation's cycles, with a preference for taking up a co-reactant and for ordinary by-products. On balance this route takes up no H2.", "net": {"reaction": "Mo(PF3)6(g) + 2 SiH4(g) → MoSi2(s) + 6 PF3(g) + 4 H2(g)", "electronic energy, and free energy at 200, 300 and 400 °C with each gas at 1 bar, in eV": {"rev-vdW-DF2": [1.24, -4.2, -5.22, -6.23], "r²SCAN+rVV10": [2.53, -2.91, -3.93, -4.95], "optB88-vdW": [1.78, -3.66, -4.68, -5.7], "RPBE": [0.45, -4.99, -6.01, -7.03]}, "agreement": "The functionals agree on the sign at 300 °C, where they differ by up to 2.08 eV, or 42% of its mean size.", "by_other_methods": {"about": "Enthalpy at 298 K, partly from measurement. The gases and the solid's free atoms are in each method, in Gaussians, with rev-vdW-DF2's vibrations. The atoms condense by their elements' measured enthalpies of sublimation (CRC Handbook, 2000), and a compound forms from its elements in rev-vdW-DF2. It has no spin–orbit coupling, whose lowering of a heavy atom would put deposition further downhill. No rate or simulation uses it. Against the tabulated enthalpies of 12 reductions of gaseous halides and oxides by H₂, the mean absolute error was 0.46 eV (20% of the mean size) in ωB97M-V, 0.55 (23%) in ωB97M(2) and 0.35 (15%) in CCSD(T). So ωB97M-V missed our pass mark (0.5 eV and 15%). On the 26 reactions by which the slabs' methods were checked, the mean absolute error was 0.72 eV (21% of the mean size) in ωB97M-V, 0.85 (25%) in ωB97M(2) and 0.32 (9.4%) in CCSD(T). On the 3 that burn ligands, the mean absolute error was 1.68 eV (2.7% of the mean size) in ωB97M-V, 1.68 (2.7%) in ωB97M(2) and 0.32 (2.1%) in CCSD(T) (on the 1 that gave a value). No scored case had Rh or Ir.", "enthalpy_at_25_°C_eV": {"ωB97M-V": 0.51, "ωB97M(2)": 1.22}}}, "doses": [{"dose": "Mo(PF3)6", "sum": "Mo(PF3)6(g) + 2 Si* → MoSi2(s) + 6 PF3(g)", "steps": [{"step": "Mo(PF3)6(g) → Mo(PF3)6*", "rev-vdW-DF2": [-0.57, 0.0, 3.5, 3.4, 2.9], "r²SCAN+rVV10": [-0.77, 0.0, 3.5, 3.5, 3.4], "optB88-vdW": [-0.79, 0.0, 3.5, 3.5, 3.4], "RPBE": [0.43, 0.43, -6.4, -5.4, -4.6]}, {"step": "Mo(PF3)6* → Mo(PF3)5* + PF3*", "note": "Its top isn't a converged saddle, but is held where a learned potential's was.", "rev-vdW-DF2": [-1.54, 1.24, 0.4, 2.6, 4.2], "r²SCAN+rVV10": [-1.57, 1.41, -1.4, 1.1, 2.9], "optB88-vdW": [-1.5, 1.15, 1.3, 3.4, 4.9], "RPBE": [-0.16, 1.6, -3.4, -0.5, 1.5], "log10_prefactor": 13.5}, {"step": "Mo(PF3)5* → Mo(PF3)4* + PF3*", "note": "Its top isn't a converged saddle, but is held where a learned potential's was.", "rev-vdW-DF2": [-2.15, 0.1, 11.7, 11.8, 11.9], "r²SCAN+rVV10": [-2.23, 0.22, 10.3, 10.7, 10.9], "optB88-vdW": [-1.95, 0.16, 11.0, 11.3, 11.4], "RPBE": [-1.95, 0.47, 7.7, 8.5, 9.1], "log10_prefactor": 12.6}, {"step": "Mo(PF3)4* → Mo(PF3)3* + PF3*", "note": "Its lowest proposed path had no saddle. Any further barrier is the height of a pose on that path over the lowest one.", "rev-vdW-DF2": [-1.22, 0.32, 10.5, 11.2, 11.6], "r²SCAN+rVV10": [-1.09, 0.37, 10.0, 10.7, 11.2], "optB88-vdW": [-1.18, 0.33, 10.4, 11.0, 11.5], "RPBE": [-1.37, 0.43, 9.2, 10.1, 10.7], "log10_prefactor": 13.9}, {"step": "Mo(PF3)3* → Mo(PF3)2* + PF3*", "note": "Its lowest proposed path only rose, with no saddle, so the barrier is a lower bound for that path.", "rev-vdW-DF2": [0.14, 0.14, 11.5, 11.7, 11.8], "r²SCAN+rVV10": [0.24, 0.24, 10.9, 11.5, 11.7], "optB88-vdW": [0.12, 0.13, 11.3, 11.5, 11.7], "RPBE": [-0.04, 0.03, 12.4, 12.5, 12.5], "log10_prefactor": 13.0}, {"step": "Mo(PF3)2* → Mo(PF3)* + PF3*", "note": "Its lowest proposed path had no saddle. Any further barrier is the height of a pose on that path over the lowest one.", "rev-vdW-DF2": [-0.29, 0.13, 11.9, 12.2, 12.4], "r²SCAN+rVV10": [-0.28, 0.15, 11.7, 12.0, 12.3], "optB88-vdW": [-0.21, 0.17, 11.5, 11.9, 12.2], "RPBE": [-0.21, 0.08, 12.4, 12.7, 12.8], "log10_prefactor": 13.3}, {"step": "Mo(PF3)* → Mo* + PF3*", "rev-vdW-DF2": [0.06, 0.19, 10.5, 10.9, 11.1], "r²SCAN+rVV10": [0.13, 0.18, 10.6, 11.0, 11.2], "optB88-vdW": [0.05, 0.18, 10.6, 10.9, 11.2], "RPBE": [-0.02, 0.07, 11.8, 11.9, 12.0], "bonds_at_the_saddle": "Mo–F 3.83 Å", "log10_prefactor": 12.5}, {"step": "PF3* → PF3(g)", "times": "6", "rev-vdW-DF2": [1.75, 1.75, -1.3, 1.8, 3.9], "r²SCAN+rVV10": [2.0, 2.0, -3.9, -0.4, 2.1], "optB88-vdW": [1.74, 1.74, -1.1, 1.9, 4.0], "RPBE": [1.16, 1.16, 5.1, 7.0, 8.4], "log10_prefactor": 17.2}, {"step": "Mo* → Mo(s)", "reaction_energy_eV": {"rev-vdW-DF2": -1.89, "r²SCAN+rVV10": -2.04, "optB88-vdW": -1.8, "RPBE": -1.8}}, {"step": "3 Mo(s) + Si* → Mo3Si(s)", "times": "1/3", "reaction_energy_eV": {"rev-vdW-DF2": -0.9, "r²SCAN+rVV10": -1.05, "optB88-vdW": -0.75, "RPBE": -0.99}}, {"step": "1/5 Mo3Si(s) + Si* → 3/5 MoSi2(s)", "times": "5/3", "reaction_energy_eV": {"rev-vdW-DF2": -0.26, "r²SCAN+rVV10": -0.3, "optB88-vdW": -0.15, "RPBE": -0.34}}]}, {"dose": "SiH4", "sum": "2 SiH4(g) → 4 H2(g) + 2 Si*", "steps": [{"step": "SiH4(g) → SiH4*", "times": "2", "rev-vdW-DF2": [-1.29, 0.0, 5.2, 5.1, 5.1], "r²SCAN+rVV10": [-1.41, 0.0, 5.2, 5.1, 5.1], "optB88-vdW": [-1.13, 0.0, 5.2, 5.1, 5.1], "RPBE": [-0.62, 0.0, 5.2, 5.1, 5.1]}, {"step": "SiH4* → SiH3* + H*", "times": "2", "rev-vdW-DF2": [0.03, 0.03, 12.8, 12.9, 12.9], "r²SCAN+rVV10": [0.13, 0.13, 11.9, 12.3, 12.5], "optB88-vdW": [-0.03, 0.02, 12.8, 12.9, 12.9], "RPBE": [0.02, 0.03, 12.7, 12.8, 12.8], "bonds_at_the_saddle": "Si–H 2.40 Å", "log10_prefactor": 13.1}, {"step": "SiH3* → SiH2* + H*", "times": "2", "rev-vdW-DF2": [-0.27, 0.22, 11.5, 11.8, 12.1], "r²SCAN+rVV10": [-0.34, 0.22, 11.4, 11.8, 12.0], "optB88-vdW": [-0.21, 0.26, 11.0, 11.4, 11.7], "RPBE": [-0.18, 0.23, 11.3, 11.7, 12.0], "bonds_at_the_saddle": "Si–H 2.51 Å", "log10_prefactor": 13.7}, {"step": "SiH2* → SiH* + H*", "times": "2", "note": "Its top isn't a converged saddle, but is held where a learned potential's was.", "rev-vdW-DF2": [0.09, 0.1, 12.3, 12.4, 12.5], "r²SCAN+rVV10": [0.13, 0.13, 12.1, 12.3, 12.4], "optB88-vdW": [0.07, 0.11, 12.2, 12.3, 12.5], "RPBE": [0.11, 0.11, 12.2, 12.4, 12.5], "log10_prefactor": 13.3}, {"step": "SiH* → Si* + H*", "times": "2", "rev-vdW-DF2": [-0.04, 0.19, 11.4, 11.7, 11.9], "r²SCAN+rVV10": [0.05, 0.3, 10.2, 10.7, 11.0], "optB88-vdW": [-0.04, 0.2, 11.3, 11.6, 11.8], "RPBE": [0.06, 0.26, 10.6, 11.1, 11.3], "bonds_at_the_saddle": "Si–H 2.08 Å", "log10_prefactor": 13.3}, {"step": "2 H* → H2*", "times": "4", "rev-vdW-DF2": [-0.14, 0.15, 11.0, 11.3, 11.5], "r²SCAN+rVV10": [-0.21, 0.1, 11.5, 11.7, 11.8], "optB88-vdW": [-0.1, 0.22, 10.3, 10.7, 11.0], "RPBE": [-0.2, 0.11, 11.4, 11.6, 11.8], "bonds_at_the_saddle": "H–H 1.38 Å", "log10_prefactor": 12.6}, {"step": "H2* → H2(g)", "times": "4", "rev-vdW-DF2": [0.61, 0.61, 8.6, 9.6, 10.3], "r²SCAN+rVV10": [0.69, 0.69, 7.7, 8.9, 9.7], "optB88-vdW": [0.55, 0.55, 9.3, 10.1, 10.7], "RPBE": [0.38, 0.38, 11.1, 11.6, 12.0], "log10_prefactor": 15.0}]}]}, "competing_reactions": {"fastest_steps_of_each_reactant_and_ligand": {"Mo(PF3)6*": [{"step": "Mo(PF3)6* → Mo(PF3)6(g)", "rev-vdW-DF2": [0.57, 0.57, 12.3, 13.1, 13.1], "r²SCAN+rVV10": [0.77, 0.77, 10.1, 11.3, 12.2], "optB88-vdW": [0.79, 0.79, 9.9, 11.1, 12.0], "RPBE": [-0.43, 0.0, 13.0, 13.1, 13.1], "log10_prefactor": 18.1}, {"step": "Mo(PF3)6* → Mo(PF3)5* + PF3*", "values": "as above"}], "SiH4*": [{"step": "SiH4* → SiH3* + H*", "values": "as above"}, {"step": "SiH4* → SiH4(g)", "rev-vdW-DF2": [1.29, 1.29, 1.9, 4.3, 5.9], "r²SCAN+rVV10": [1.41, 1.41, 0.6, 3.2, 5.0], "optB88-vdW": [1.13, 1.13, 3.5, 5.6, 7.1], "RPBE": [0.62, 0.62, 9.0, 10.2, 10.9], "log10_prefactor": 15.6}], "H2*": [{"step": "H2* → 2 H*", "rev-vdW-DF2": [0.14, 0.29, 10.7, 11.1, 11.4], "r²SCAN+rVV10": [0.21, 0.31, 10.4, 10.9, 11.2], "optB88-vdW": [0.1, 0.32, 10.4, 10.8, 11.2], "RPBE": [0.2, 0.31, 10.5, 10.9, 11.2], "bonds_at_the_saddle": "H–H 1.38 Å", "log10_prefactor": 13.6}, {"step": "H2* → H2(g)", "values": "as above"}], "PF3*": [{"step": "PF3* → PF2* + F*", "rev-vdW-DF2": [0.25, 0.76, 4.6, 6.0, 6.9], "r²SCAN+rVV10": [0.36, 0.87, 3.4, 5.0, 6.1], "optB88-vdW": [0.22, 0.76, 4.6, 6.0, 6.9], "RPBE": [0.31, 0.87, 3.5, 5.0, 6.2], "bonds_at_the_saddle": "P–F 2.05 Å", "log10_prefactor": 12.7}, {"step": "PF3* → PF3(g)", "values": "as above"}]}, "the_precursor_alone": {"about": "One dose and purge of the precursor on the clean face at 400 °C, in rev-vdW-DF2's simulation.", "gases_given_off_less_taken_up_per_nm2": {}, "left_on_each_nm2": {"Si*": 1.1}}, "by_thermodynamics": {"about": "Each reactant's most favourable overall reaction by itself or with the film, whatever its rate, among the calculated solids and this network's gases, by rev-vdW-DF2's free energy at 300 °C.", "Mo(PF3)6": {"reaction": "9/4 MoSi2(s) + Mo(PF3)6(g) → 11/4 MoP2(s) + 1/2 MoP(s) + 9/2 SiF4(g)", "electronic energy, and free energy at 200, 300 and 400 °C with each gas at 1 bar, in eV": {"rev-vdW-DF2": [-14.17, -16.69, -17.16, -17.63], "r²SCAN+rVV10": [-14.27, -16.79, -17.26, -17.73], "optB88-vdW": [-14.75, -17.27, -17.74, -18.21], "RPBE": [-13.53, -16.05, -16.52, -16.99]}, "agreement": "The functionals agree on the sign at 300 °C, where they differ by up to 1.22 eV, or 7% of its mean size."}, "SiH4": {"reaction": "SiH4(g) → Si(s) + 2 H2(g)", "electronic energy, and free energy at 200, 300 and 400 °C with each gas at 1 bar, in eV": {"rev-vdW-DF2": [-0.24, -0.74, -0.84, -0.94], "r²SCAN+rVV10": [-0.18, -0.69, -0.78, -0.88], "optB88-vdW": [-0.2, -0.7, -0.8, -0.9], "RPBE": [0.0, -0.51, -0.6, -0.7]}, "agreement": "The functionals agree on the sign at 300 °C, where they differ by up to 0.24 eV, or 32% of its mean size."}, "H2": "none"}, "decomposition_in_the_gas": {"method": "Single points in Gaussian bases in our DFT code, on PBE0-D3(BJ) structures, for the single steps that a search with the learned potential OrbMol-v2 found likeliest. Saddles have transition-state theory's rates, and bonds that break without one a ceiling, from rejoining at every collision. The rates are for 10 Pa of the vapour in 100 Pa of N2, and are forward ones alone, so less is lost where the products rejoin. Surfaces, chains and routes of several steps aren't counted, and can be far faster. Against 5 measured rates of silanes' and aluminium alkyls' eliminations at high pressure, the rates were off by a mean factor of 18.1 in ωB97M-V, 19.8 in PBE0-D3(BJ) and 86.0 in r²SCAN-D4. As free-energy barriers, in ωB97M-V, 8 differences between them of over 0.2 eV (0.68 on average) were 29% off, and 100% had the right sign. So ωB97M-V missed our pass mark (tenfold, with differences under 50% off and 85% right in sign). No transition metal's rate was checked, nor the slowing at low pressure. These rates aren't in the simulation.", "Mo(PF3)6": {"fastest_at_400_°C": "Mo(PF3)6 → Mo(PF3)5 + PF3", "log10 of a ceiling on the calculated channels' forward rate per second at 200, 300 and 400 °C": {"ωB97M-V": [0.9, 4.5, 6.5], "PBE0-D3(BJ)": [0.1, 3.7, 6.2], "r²SCAN-D4": [0.7, 4.3, 6.5], "ωB97M(2)": [-0.1, 3.6, 6.1]}}, "SiH4": {"fastest_at_400_°C": "SiH4 → SiH2 + H2", "doubts": ["This molecule is one of the check's. At 837 °C and high pressure, ωB97M-V's rate for single molecules is 7.4 times too slow."], "log10 of the calculated channels' forward rate per second at 200, 300 and 400 °C": {"ωB97M-V": [-13.9, -9.4, -6.3], "PBE0-D3(BJ)": [-14.8, -10.2, -6.9], "r²SCAN-D4": [-15.2, -10.5, -7.2], "ωB97M(2)": [-14.9, -10.2, -7.0], "CCSD(T)": [-14.4, -9.8, -6.7]}}, "H2": {"fastest_at_400_°C": "H2 → 2 H", "log10 of a ceiling on the calculated channels' forward rate per second at 200, 300 and 400 °C": {"ωB97M-V": [-39.8, -31.6, -25.8], "PBE0-D3(BJ)": [-38.0, -30.1, -24.5], "r²SCAN-D4": [-39.4, -31.3, -25.6], "ωB97M(2)": [-39.8, -31.6, -25.8], "CCSD(T)": [-40.2, -31.9, -26.1]}}}}, "simulated_growth": {"about": "Simulated every 25 °C. Growth is the metal's atoms a nm² in the last cycle, and counts from 0.15. It's unlimited, as in chemical vapour deposition, if it's over 30 or if a dose of the precursor by itself still deposits over a quarter as much after 200 to 1,900 s of it, on the shared steps, which lack any traps or routes that this cycle's add. That deposit may then still be changing, by tenfold or more. What one reactant deposits otherwise is named at about that share, and etching is a net loss of the metal. Such rates assume an endless supply of gas. Self-limited growth needn't be saturated, since the cycle may clear the residues that stop a reactant by itself. A window is where growth is self-limited, the metal's share of the deposit is within 9 at.% of the film's, the precursor doesn't go on depositing with its residues, and no foreign solid is named. One is named only if it's favoured at the end of every dose (in unlimited growth, of the precursor's), among the elements and the incomplete set of compounds, nearly all binary, that were calculated. The face also has to hold over one atom a nm² of each of its foreign elements, even if only in whole ligands, so a solid may be favoured within a window too. Of several, the one that gains most for each of its atoms is named, though another may be more stable. All four functionals put every checked deposition from a halide, a carbonyl or RuO4 too far uphill, by about half of its enthalpy's mean size, so a lack of growth, or etching, may be false even where they agree.", "rev-vdW-DF2": {"outcomes": {"50 to 650 °C": "no growth of MoSi2"}, "°C": [100, 150, 200, 250, 300, 350, 400], "Mo in a cycle": [0, 0, 0, 0, 0, 0, 0], "Si in a cycle": [0, 0, 0, 0, 0, 0, 0], "Mo from the precursor alone": [0, 0, 0, 0, 0, 0, 0], "at_400_°C_where_the_cycles_give_no_growth": {"left_on_each_nm2": {"Si*": 16}, "most_limiting_step": "Mo(PF3)6* → Mo(PF3)5* + PF3*, in the dose and purge of Mo(PF3)6. Its barrier on the bare face is 1.24 eV. Made ten times faster both ways, it raises the growth a few cycles later from 2.6e-05 to 0.00026, the most of 19 tried that pile up no residue. Over the last 20 of 200 more cycles the mean growth is 0.00022 with that haste, and 2.5e-05 without."}}, "r²SCAN+rVV10": {"outcomes": {"50 to 650 °C": "no growth of MoSi2"}, "°C": [100, 150, 200, 250, 300, 350, 400], "Mo in a cycle": [0, 0, 0, 0, 0, 0, 0], "Si in a cycle": [0, 0, 0, 0, 0, 0, 0], "Mo from the precursor alone": [0, 0, 0, 0, 0, 0, 0], "at_400_°C_where_the_cycles_give_no_growth": {"left_on_each_nm2": {"Si*": 16}, "most_limiting_step": "Mo(PF3)6* → Mo(PF3)5* + PF3*, in the dose and purge of Mo(PF3)6. Its barrier on the bare face is 1.41 eV. Made ten times faster both ways, it raises the growth a few cycles later from 4.7e-05 to 0.00046, the most of 18 tried that pile up no residue. Over the last 20 of 200 more cycles the mean growth is 0.00036 with that haste, and 4.6e-05 without."}}, "optB88-vdW": {"outcomes": {"50 to 650 °C": "no growth of MoSi2"}, "°C": [100, 150, 200, 250, 300, 350, 400], "Mo in a cycle": [0, 0, 0, 0, 0, 0, 0], "Si in a cycle": [0, 0, 0, 0, 0, 0, 0], "Mo from the precursor alone": [0, 0, 0, 0, 0, 0, 0], "at_400_°C_where_the_cycles_give_no_growth": {"left_on_each_nm2": {"Si*": 15, "P*": 0.9}, "most_limiting_step": "The face is still slowly filling with P, of which the doses remove less than they bring."}}, "RPBE": {"outcomes": {"50 to 650 °C": "no growth of MoSi2"}, "°C": [100, 150, 200, 250, 300, 350, 400], "Mo in a cycle": [0, 0, 0, 0, 0, 0, 0], "Si in a cycle": [0, 0, 0, 0, 0, 0, 0], "Mo from the precursor alone": [0, 0, 0, 0, 0, 0, 0], "at_400_°C_where_the_cycles_give_no_growth": {"left_on_each_nm2": {"Si*": 14}}}, "rev-vdW-DF2, if every adsorbate crowds every other": {"50 to 650 °C": "no growth of MoSi2"}}, "one_simulated_cycle": {"about": "Cycle 100 of rev-vdW-DF2's simulation at 400 °C, on each nm². Only the largest amounts are given.", "doses": [{"dose": "Mo(PF3)6", "gases_given_off_less_taken_up": {}, "left_after_its_purge": {"Si*": 16}, "change_in_solids": {}}, {"dose": "SiH4", "gases_given_off_less_taken_up": {}, "left_after_its_purge": {"Si*": 16}, "change_in_solids": {}}, {"dose": "H2", "gases_given_off_less_taken_up": {}, "left_after_its_purge": {"Si*": 16}, "change_in_solids": {}}]}, "simulated_window_up_to_400_°C": {"rev-vdW-DF2": "none", "r²SCAN+rVV10": "none", "optB88-vdW": "none", "RPBE": "none", "agreement": "No functional has one.", "rev-vdW-DF2, if every adsorbate crowds every other": "none"}}